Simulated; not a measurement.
{"formula": "MgSiAsP", "space_group": "Cc", "property": "spin–orbit splittings at the band edges", "method": {"name": "r²SCAN with spin–orbit coupling", "program": "dft", "known_error": "In our tests on 11 semiconductors with no atom heavier than tellurium, r²SCAN's split-off energies were typically 5% under the measured ones (in Carrier and Wei, arXiv:cond-mat/0403409), while its gaps are usually too narrow, and its spin splittings have had only one test against measurement (Sakano et al., arXiv:1205.3005)."}, "notes": ["The bands, and so the gap, were made self-consistent with spin–orbit coupling, with no atom moved.", "The remaining notes are on the crystal's structure and ground state.", "The gap in r²SCAN is typically 20 to 30% too narrow, by our tests."], "caution": "Some of these results are doubtful; see the notes after them.", "values": {"r²SCAN_gap_without_the_coupling_eV": 1.53, "r²SCAN_gap_with_the_coupling_eV": 1.52, "valence_top_at": "Γ", "conduction_bottom_at": "Γ", "valence_spin_splitting_meV": 2, "valence_spin_splitting_coefficient_α_eV_Å": 0.13, "conduction_spin_splitting_meV": 0, "conduction_spin_splitting_coefficient_α_eV_Å": "under 0.05"}, "structure": {"cell": {"a": 8.232, "b": 8.231, "c": 6.595, "beta": 127.79}, "sites": [["Mg", "4a", 0, 0.1316, 0], ["Si", "4a", 0.0119, 0.3803, 0.4997], ["As", "4a", 0.152, 0.1431, 0.7497], ["P", "4a", 0.1127, 0.3967, 0.2502]], "relaxed_in": "r²SCAN", "starting_structure": "a calculated one from the Open Quantum Materials Database"}, "ground_state": {"method": "r²SCAN", "program": "dft", "energy_above_hull_meV_per_atom": 2, "magnetic_order": "none"}, "notes_on_the_results": {"notes": ["Without the coupling, the valence edge at Γ has three levels within 312 meV. With it, the second pair of levels there lies 269 meV lower than the first, and the third 401 meV lower. The closest fit to one threefold level has a split-off energy of 173 meV. That doesn't count as a value, since levels so far apart may be unrelated, and fit by chance.", "Without the coupling, the conduction edge isn't a threefold level that lies clear of the other bands, so it gets no split-off energy.", "Spins at the valence edge: the band's two branches lie 1.8 meV apart. The edge lies 0.008 Å⁻¹ from Γ, where time reversal makes them meet, and under 1 meV higher than the band there. Near Γ they part by 2αk, with a linear coefficient α of 0.13 eV Å roughly across [0 0 1] and next to nothing along it. The spins turn the opposite way to k as k goes round the point, in Dresselhaus's pattern. Their component along any one axis makes up at most 57% of their squared length, with each direction of k weighted by its splitting squared.", "Spins at the conduction edge: the band's two branches lie within 1 meV of each other. Near Γ they have no splitting that is linear in k, or one with a coefficient under 0.05 eV Å."]}, "run_times": {"this_property": ["r²SCAN+SOC single point with band energies (8 atoms, 60 k-points, with a search for the band edges): 61 s on 16 vCPUs (AMD EPYC)."]}}